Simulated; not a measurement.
{"formula": "Ba2LaSbO6", "space_group": "C2/m", "property": "lattice thermal conductivity", "of": {"temperature_K": 600}, "method": {"name": "the phonons' Boltzmann equation with three-phonon, four-phonon and isotope scattering, and wave-like tunnelling between branches, on forces from r²SCAN", "program": "The DFT code, phono3py 4.13 and FourPhonon 1.3, with our own scripts for the force constants", "known_error": "In our tests near 300 K, some in PBEsol, crystals that were too anharmonic for this method or had imaginary modes came out at 0.3 to 4 times the measured value."}, "notes": ["The crystal is taken as perfectly ordered, and any mixing of its elements on one kind of site, as in a solid solution, would usually lower the conductivity, and greatly if their masses differ widely.", "An element's sites are numbered in the order in which the structure lists them.", "Wavevectors q are in the reciprocal axes of the conventional cell.", "The values leave out spin–orbit coupling.", "The remaining notes are on the crystal's structure and ground state.", "The gap in r²SCAN is typically 20 to 30% too narrow, by our tests."], "caution": "Some of these results are doubtful; see the notes after them.", "structure": {"cell": {"a": 10.554, "b": 6.095, "c": 6.152, "beta": 125.24}, "sites": [["Ba", "4i", 0.2481, 0, 0.7441], ["La", "2a", 0, 0, 0], ["Sb", "2d", 0, 0.5, 0.5], ["O", "4i", 0.2721, 0, 0.2139], ["O", "8j", 0.0312, 0.2689, 0.3045]], "relaxed_in": "r²SCAN", "starting_structure": "a calculated one from the Materials Project"}, "values": {"conductivity_W_per_m_K": null}, "ground_state": {"method": "r²SCAN", "program": "dft", "energy_above_hull_meV_per_atom": 0, "magnetic_order": "none"}, "notes_on_the_results": {"notes": ["The conductivity isn't settled, since at 600 K the calculated widths of its phonons are on average 11.7% of their frequencies, and we trust this perturbation theory only up to 8%. Without four-phonon scattering, whose calculated rates are unsure once they are so high, the mean width would be 7.2%. The fitted force constants give no imaginary phonon.", "The solution itself came to 0.94 W/(m K), as a mean over directions. That and the figures below may be far off, and count as no values. In our tests, crystals that were too anharmonic mostly came out at 0.4 to 0.9 times their measured conductivities, but CuI at 4 times. The force constants were fitted to the forces in 142 randomly displaced supercells, with Born charges found by perturbation theory with r²SCAN.", "By direction, the solution came to 0.91 W/(m K) along a, 0.92 along b and 0.99 along c.", "The heat capacity is 2.43 MJ/(m³ K). In displacements as large as classical thermal motion's, the cubic forces are 21% of the harmonic ones. The strongest bonds set that figure, which says little of a loosely held atom. Over all the modes, most of which carry little heat, the phonons' widths are on average 11.7% of their frequencies, and would be 7.2% without four-phonon scattering. Four-phonon collisions make 32% of the scattering of those that carry the heat.", "Half of the heat is carried by phonons below 108 cm⁻¹, and nine tenths below 400, in a spectrum that reaches 720 and whose widest gap runs from 424 to 505. Half is carried by free paths of over 0.85 nm, in modes that hold 6.3% of the heat capacity. Half is carried by phonons that are faster than 2.1 km/s, and half by those that live longer than 0.45 ps. These medians follow whichever modes still carry the heat, so more scattering can raise them.", "By frequency, in steps of 100 cm⁻¹ from zero, the shares of the heat are 48, 31, 5, 6, 2 and 6%, with 2% above 600. By branch, counted from the lowest at each wavevector, the first 6 carry 12, 22, 7, 3, 2 and 2%, and the other 24 together 53%.", "These are the 8 modes with the largest shares of the heat on this mesh of 990 wavevectors, each with its number of equivalent wavevectors, its frequency, speed and lifetime, and their joint share: branch 2 at q = (0, 0, 1/9), ×2, 23 cm⁻¹, 3.3 km/s, 12 ps, 3.0%; branch 2 at q = (0, 1/11, 1/9), ×4, 26 cm⁻¹, 3.2 km/s, 4.6 ps, 1.7%; branch 2 at q = (1/5, 0, −1/9), ×2, 23 cm⁻¹, 3.3 km/s, 6.0 ps, 1.5%; branch 3 at q = (0, 1/11, 0), ×2, 28 cm⁻¹, 5.4 km/s, 2.9 ps, 1.3%; branch 3 at q = (0, 0, 1/9), ×2, 40 cm⁻¹, 5.2 km/s, 1.9 ps, 1.2%; branch 2 at q = (1/5, 1/11, −1/9), ×4, 26 cm⁻¹, 3.3 km/s, 2.7 ps, 1.1%; branch 2 at q = (1/5, 0, 0), ×2, 20 cm⁻¹, 2.6 km/s, 6.5 ps, 1.0%; branch 3 at q = (1/5, 0, −1/9), ×2, 38 cm⁻¹, 5.3 km/s, 1.4 ps, 0.9%. The modes nearest Γ also stand for the longer waves that the mesh misses, so their shares, and those of the lowest frequencies, depend on the mesh. The four-phonon rates are sampled at random, so the lifetime and share of a mode that is scattered mostly that way can be far off.", "It would be 33% higher without four-phonon scattering, the same with one isotope of each element, and 1% lower by relaxation times, which treat every collision as resisting the flow. Tunnelling between modes gives 51% of it, or 0.48 W/(m K), which is left out of the shares of the heat above. Our own correction for the longest sound waves, which phono3py's mesh samples poorly, gives 4% of the conductivity. In grains of 100 nm, whose walls scatter every phonon, it is 0.92 W/(m K), or 98% as much. Of the heat in those grains, tunnelling aside, half is carried below 113 cm⁻¹ and nine tenths below 402, and the lowest three branches carry 39%. With the bulk crystal's tunnelling, the conductivity within such a grain is 0.89 W/(m K) along a, 0.91 along b and 0.98 along c. Tunnelling isn't calculated again for the mean values without four-phonon scattering, with one isotope of each element and in grains, but is held at 0.48 W/(m K).", "By the fitted force constants, the lowest optical mode at Γ is 43 cm⁻¹, with 98% of its kinetic energy on O (98% on O2); and the lowest mode of the waves that double the cell, at the zone-boundary point q = (1, 0, 0), is 30 cm⁻¹, with 54% of its kinetic energy on Ba and 46% on O (45% on O2). Under 40 cm⁻¹ the fit can be off by tens of cm⁻¹, and can hide a weak instability.", "At 600 K its phonons are strongly damped. Heat then also shifts their frequencies, which is left out, and can change the value by a third or more.", "A separate calculation of its harmonic spectrum, by frozen waves, found no imaginary mode at its own wavevectors.", "The remaining notes are on the crystal's structure and ground state.", "The crystal's relaxation began in space group P2_1/c with 20 atoms in the primitive cell, and ended within 0.03 Å of the higher symmetry of space group C2/m."]}, "run_times": {"this_property": ["Drawing of randomly displaced supercells: 2 s on 4 vCPUs (AMD EPYC).", "r²SCAN single point, 120 runs: from 10 s (30 atoms, 4 k-points) to 37 s (40 atoms, 2×2×2 k-mesh) on 4 vCPUs (AMD EPYC), summing to 38 min.", "r²SCAN single point, 26 runs (50 atoms): from 8 s to 26 s (both of those: 2×2×2 k-mesh) on 16 vCPUs, summing to 4.9 min.", "r²SCAN DFPT permittivity and Born charges with their ground state (10 atoms, 60 k-points, further k-points of its own for the field's response): 14 s on 16 vCPUs (AMD EPYC).", "phono3py and FourPhonon, phonon Boltzmann transport with three-phonon scattering and randomly sampled four-phonon processes, after a fit of force constants to given forces (10 atoms, 990 three-phonon q-points): 4.9 min on 16 vCPUs (AMD EPYC).", "Together these used 5.2 vCPU-hours."]}}